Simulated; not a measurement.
{"title": "The resistivity that dilute C adds to AuAl", "method": "Plane-wave PAW DFT in our DFT code, at 570 eV with a Fermi–Dirac smearing of 0.1 eV. In a small cell of 64 sites, r²SCAN relaxed each defect from one or more shaken starts with no symmetry, and the lowest end was searched for lower electronic and magnetic states in each functional but LAK, which is run without spin, and only where r²SCAN finds no moment. A moment that gains under 0.01 eV is dropped. That form, and up to two within 0.2 eV of it, were then relaxed with their symmetry held in a large cell of 240 sites at the crystal's own lattice, which chose between them. The resistivity is that of a lone defect in the infinite metal, to all orders in the large cell's self-consistent potential (on 3×3×3 k-points), and is averaged over its equivalent sites and orientations. One at.% is one defect for each 100 of the crystal's atoms. At the Al site 2e (number 1), the Al site 2e (number 2) and the Au site 2e (number 2), a separate search in that small cell began with the guest in holes beside the empty site, or in the place of an unlike neighbour that had moved onto it. A few of its lowest new ends were further starts, and were ranked in the large cell too. One is taken if it's lower by about 0.02 eV or more. At the Al site 2e (number 2), a lower form of another sort, with the guest well off that site or a host atom off its own, is given separately, as a pair. Its gain is from the final runs, while the energies of the next lowest ends are the relaxations', so the two can differ. PBEsol, RPBE and LAK take the same structure, scaled to their own volume of the crystal. It's the cold, dilute limit, with no phonons, clusters or Kondo effect, and with no spin–orbit coupling unless that is named.", "our tests": "In our r²SCAN tests on about ten symmetric defects in six good metals, a denser mesh or a smearing of 0.04 eV changed the resistivity by at most 2%, and a cell of half the size by at most 4% (or 5% for one very weak scatterer). On 28 impurities' places, about twice as many fresh starts of the same kinds found nothing lower by more than about 0.01 eV, but other kinds of start often did. The functionals' spread is no bound on the error. Every guest between the sites also had a separate search, which began with it in a host atom's place. That found a lower form for about one in twelve, all in compounds, and their records give that form or tell of it. About half of all the guests between the sites also had a wider search in VASP, which led to a form lower than ours for about 4% of them, so some of the rest probably have one too. Where H, B, C, N, O, F, P, S, Cl or Ar stands for a host atom, it was also searched from farther off that site. That found a lower form or pair at about one site in five, as their records say. Other guests had that search only in a few roomy hosts. About 600 of the searched sites also had a wider search in VASP, which led to a still lower form or pair at about 4% of them, so some of the rest probably have one too.", "lab check": "This method passed its lab check on elemental metals. The main method differed from the measured residual resistivities of 67 solutes and vacancies, in 12 elemental metals, by 30% on average, where our limit for passing is 35%. The 6 vacancies were off by a factor of 1.6 on average (5 too high), and the 12 solutes in cobalt by a factor of 1.6 on average (11 too low). The worst was a magnetic solute, too low by a factor of 4.9 in r²SCAN, but within a quarter in three other functionals. The main method differed from 6 less certain values, among them Ru's only two, by a factor of 2.3 on average. We found no measurement for Rh, Ir or a compound.", "host": {"formula": "AuAl", "structure": "space group P2_1/m", "space group": "P2_1/m (11)", "a, b and c in r²SCAN, Å": [6.327, 3.428, 6.341], "α, β and γ, degrees": [90.0, 92.1, 90.0]}, "defects": [{"defect": "C between the sites", "the added resistivity in the dilute limit, in µΩ·cm per at.%, as a mean over directions": {"r²SCAN": 25.3, "PBEsol": 24.0, "RPBE": 23.9, "LAK": 25.4}, "the methods' range, as % of their mean": 6, "that resistivity along each axis, in r²SCAN": {"a": 41.2, "b": 23.3, "c": 11.5}, "that resistivity from the small cell, in r²SCAN": {"relaxed": 23.0, "relaxed, with spin–orbit coupling": 24.7}, "the relaxed defect, in r²SCAN": {"nearest atoms' distances from it, Å (and those of their sites in the perfect crystal)": ["2 Al at 1.96 (2.01)", "1 Al at 1.96 (2.07)", "1 Au at 2.21 (1.69)", "1 Au at 2.22 (1.73)"], "largest move of a host atom, Å": 0.52, "swelling of the crystal at a fixed number of sites, Å³, from the stress": 10.8, "Bader charge, e": -2.3}, "search": {"starts": 11, "of which ended in this form": 1, "next lowest ends, in r²SCAN": [{"eV higher, in the small cell": 0.44, "nearest atoms": {"Al": 3, "Au": 2}, "shortest distance, Å": 1.93}, {"eV higher, in the small cell": 0.72, "nearest atoms": {"Al": 4, "Au": 2}, "shortest distance, Å": 1.99}, {"eV higher, in the small cell": 1.03, "nearest atoms": {"Al": 4, "Au": 2}, "shortest distance, Å": 2.01}]}, "doubts": ["Some of these results are doubtful; see the notes after them."], "notes_on_the_results": {"doubts": ["Even the large cell's outer half moves by 0.05 Å (rms), where under 0.01 is usual, so the defect's resistivity and energy may depend on the cell."]}}, {"defect": "C at a vacancy of Au, near Au on the Al site 2e (number 1)", "the added resistivity in the dilute limit, in µΩ·cm per at.%, as a mean over directions": {"r²SCAN": 35.7, "PBEsol": 33.8, "RPBE": 33.0, "LAK": 35.5}, "the methods' range, as % of their mean": 8, "that resistivity along each axis, in r²SCAN": {"a": 55.4, "b": 33.8, "c": 18.0}, "that resistivity from the small cell, in r²SCAN": {"relaxed": 35.3, "relaxed, with spin–orbit coupling": 37.8}, "the relaxed defect, in r²SCAN": {"nearest atoms' distances from it, Å (and those of their sites in the perfect crystal)": ["1 Al at 1.91 (2.03)", "2 Al at 1.93 (2.03)", "1 Au at 2.20 (1.85)"], "largest move of a host atom, Å": 2.62, "distance from the site's middle, Å": 3.21, "its distance from the nearest site, which is Au's, Å": 1.58, "host atoms that moved over 1 Å": ["Au by 2.62 Å, to 0.03 Å from the nearest site, which is Al's"], "swelling of the crystal at a fixed number of sites, Å³, from the stress": 3.1, "Bader charge, e": -2.32}, "search": {"starts": 13, "of which ended in this form": 1, "next lowest ends, in r²SCAN": [{"eV higher, in the large cell": 0.17, "nearest atoms": {"Al": 3, "Au": 2}, "shortest distance, Å": 1.96}, {"eV higher, in the large cell": 0.24, "nearest atoms": {"Al": 5}, "shortest distance, Å": 1.99}, {"eV higher, in the small cell": 1.06, "nearest atoms": {"Al": 3, "Au": 2}, "shortest distance, Å": 1.93}]}, "doubts": ["Some of these results are doubtful; see the notes after them."], "notes_on_the_results": {"doubts": ["Even the large cell's outer half moves by 0.04 Å (rms), where under 0.01 is usual, so the defect's resistivity and energy may depend on the cell."]}}, {"defect": "C beside a vacancy on the Al site 2e (number 2)", "the added resistivity in the dilute limit, in µΩ·cm per at.%, as a mean over directions": {"r²SCAN": 41.9, "PBEsol": 38.9, "RPBE": 38.6, "LAK": 42.5}, "the methods' range, as % of their mean": 10, "that resistivity along each axis, in r²SCAN": {"a": 63.5, "b": 39.0, "c": 23.2}, "that resistivity from the small cell, in r²SCAN": {"relaxed": 40.6, "with the host's atoms left on their sites": 35.5, "relaxed, with spin–orbit coupling": 43.7}, "the relaxed defect, in r²SCAN": {"nearest atoms' distances from it, Å (and those of their sites in the perfect crystal)": ["1 Al at 1.96 (1.84)", "2 Al at 2.03 (2.43)", "2 Au at 2.17 (1.99)"], "largest move of a host atom, Å": 0.41, "distance from the site's middle, Å": 2.07, "swelling of the crystal at a fixed number of sites, Å³, from the stress": 2.7, "Bader charge, e": -1.96}, "search": {"starts": 7, "of which ended in this form": 2, "next lowest ends, in r²SCAN": [{"eV higher, in the large cell": 0.11, "nearest atoms": {"Al": 3, "Au": 2}, "shortest distance, Å": 1.95}, {"eV higher, in the small cell": 0.54, "nearest atoms": {"Al": 2, "Au": 2}, "shortest distance, Å": 1.94}, {"eV higher, in the small cell": 1.28, "nearest atoms": {"Al": 3, "Au": 2}, "shortest distance, Å": 2.04}]}, "doubts": ["Some of these results are doubtful; see the notes after them."], "notes_on_the_results": {"doubts": ["Even the large cell's outer half moves by 0.04 Å (rms), where under 0.01 is usual, so the defect's resistivity and energy may depend on the cell.", "In r²SCAN it's only metastable, since the same atoms are 0.82 eV lower as a pair: C at a vacancy of Au, near Au on the Al site 2e (number 2)."]}}, {"defect": "C bound to a vacancy on the Au site 2e (number 1)", "the added resistivity in the dilute limit, in µΩ·cm per at.%, as a mean over directions": {"r²SCAN": 29.2, "PBEsol": 28.0, "RPBE": 27.6, "LAK": 29.0}, "the methods' range, as % of their mean": 6, "that resistivity along each axis, in r²SCAN": {"a": 44.1, "b": 27.3, "c": 16.1}, "that resistivity from the small cell, in r²SCAN": {"relaxed": 26.4, "with the host's atoms left on their sites": 26.3, "relaxed, with spin–orbit coupling": 28.4}, "the relaxed defect, in r²SCAN": {"nearest atoms' distances from it, Å (and those of their sites in the perfect crystal)": ["1 Al at 1.96 (2.40)", "2 Al at 1.99 (1.91)", "1 Al at 2.09 (2.74)", "1 Au at 2.39 (2.22)"], "largest move of a host atom, Å": 0.88, "distance from the site's middle, Å": 1.28, "swelling of the crystal at a fixed number of sites, Å³, from the stress": -3.2, "Bader charge, e": -2.71}, "search": {"starts": 11, "of which ended in this form": 2, "next lowest ends, in r²SCAN": [{"eV higher, in the large cell": 0.09, "nearest atoms": {"Al": 4, "Au": 1}, "shortest distance, Å": 1.96}, {"eV higher, in the large cell": 0.08, "nearest atoms": {"Al": 5}, "shortest distance, Å": 1.99}, {"eV higher, in the small cell": 0.71, "nearest atoms": {"Al": 4, "Au": 1}, "shortest distance, Å": 1.97}]}, "doubts": ["Some of these results are doubtful; see the notes after them."], "notes_on_the_results": {"doubts": ["A host atom has moved 0.88 Å from its site, so the name says only how the defect began, and the method is less reliable for it.", "Even the large cell's outer half moves by 0.03 Å (rms), where under 0.01 is usual, so the defect's resistivity and energy may depend on the cell."]}}, {"defect": "C near the Au site 2e (number 2), with its atom gone and one or more others displaced", "the added resistivity in the dilute limit, in µΩ·cm per at.%, as a mean over directions": {"r²SCAN": 26.0, "PBEsol": 24.9, "RPBE": 25.1, "LAK": 26.3}, "the methods' range, as % of their mean": 5, "that resistivity along each axis, in r²SCAN": {"a": 38.7, "b": 24.5, "c": 14.6}, "that resistivity from the small cell, in r²SCAN": {"relaxed": 26.0, "relaxed, with spin–orbit coupling": 28.0}, "the relaxed defect, in r²SCAN": {"nearest atoms' distances from it, Å (and those of their sites in the perfect crystal)": ["1 Al at 1.89 (3.06)", "2 Al at 1.96 (1.87)", "1 Al at 2.02 (2.28)"], "largest move of a host atom, Å": 1.94, "distance from the site's middle, Å": 1.2, "its distance from the nearest site, which is Au's, Å": 1.2, "host atoms that moved over 1 Å": ["Al by 1.94 Å, to 0.91 Å from the nearest site, which is Au's"], "swelling of the crystal at a fixed number of sites, Å³, from the stress": 2.1, "Bader charge, e": -2.83}, "search": {"starts": 12, "of which ended in this form": 1, "next lowest ends, in r²SCAN": [{"eV higher, in the large cell": 0.1, "nearest atoms": {"Al": 5}, "shortest distance, Å": 1.98}, {"eV higher, in the small cell": 0.24, "nearest atoms": {"Al": 6}, "shortest distance, Å": 2.01}, {"eV higher, in the large cell": 0.26, "nearest atoms": {"Al": 5}, "shortest distance, Å": 1.98}]}, "doubts": ["Some of these results are doubtful; see the notes after them."], "notes_on_the_results": {"doubts": ["A host atom has moved 1.94 Å from its site, so the method is less reliable for it."]}}], "lower pairs": [{"defect": "C at a vacancy of Au, near Au on the Al site 2e (number 2)", "the added resistivity in the dilute limit, in µΩ·cm per at.%, as a mean over directions": {"r²SCAN": 44.0, "PBEsol": 41.8, "RPBE": 41.2, "LAK": 44.2}, "the methods' range, as % of their mean": 7, "its energy less that of C beside a vacancy on the Al site 2e (number 2), which has the same atoms, eV": {"r²SCAN": -0.82, "PBEsol": -0.74, "RPBE": -0.72}, "that resistivity along each axis, in r²SCAN": {"a": 62.8, "b": 44.5, "c": 24.8}, "that resistivity from the small cell, in r²SCAN": {"relaxed": 45.0, "relaxed, with spin–orbit coupling": 48.3}, "the relaxed defect, in r²SCAN": {"nearest atoms' distances from it, Å (and those of their sites in the perfect crystal)": ["1 Al at 1.98 (1.65)", "2 Al at 2.02 (2.29)", "2 Al at 2.05 (3.12)"], "largest move of a host atom, Å": 2.61, "distance from the site's middle, Å": 3.39, "its distance from the nearest site, which is Au's, Å": 1.01, "host atoms that moved over 1 Å": ["Al by 1.11 Å, to 1.11 Å from the nearest site, which is its own", "Al by 1.11 Å, to 1.11 Å from the nearest site, which is its own", "Au by 2.61 Å, to 0.06 Å from the nearest site, which is Al's"], "swelling of the crystal at a fixed number of sites, Å³, from the stress": -0.7, "Bader charge, e": -3.13}, "search": {"starts": 9, "of which ended in this form": 1, "next lowest ends, in r²SCAN": [{"eV higher, in the large cell": 0.05, "nearest atoms": {"Al": 4, "Au": 1}, "shortest distance, Å": 1.98}, {"eV higher, in the large cell": 0.83, "nearest atoms": {"Al": 3, "Au": 2}, "shortest distance, Å": 1.96}]}, "doubts": ["Some of these results are doubtful; see the notes after them."], "notes_on_the_results": {"doubts": ["A host atom has moved 2.61 Å from its site, so the method is less reliable for it.", "Even the large cell's outer half moves by 0.05 Å (rms), where under 0.01 is usual, so the defect's resistivity and energy may depend on the cell.", "In r²SCAN the pair is hardly bound, if at all, as its energy is +0.13 eV against two separate defects, C bound to a vacancy on the Au site 2e (number 1) and Au on the Al site 2e (number 2)."]}}], "where it sits": {"about": "Each place's energy over the lowest one's, in eV, with any host atom that it replaces returned to the crystal. Vibrations are left out, and this doesn't say how much dissolves. Where a neighbour has filled the site, it's that site's atom that is returned, and the energy includes that antisite's, which can be nothing at a bound. Those of the lower pairs that have a displaced host atom are left out of all this, and can be the lowest near a bound. The energies depend on the host's chemical potentials, and are given at the two outer bounds, where one of its own point defects costs nothing. A compound that forms a second phase first can stop an eV or more short of either. A functional is left out if those defects lack it, or if in it they would form by themselves. A place that is lowest at both bounds is lowest at any composition, and otherwise these don't settle it.", "at the bound that is rich in Au": {"between the sites": {"r²SCAN": 0.09, "PBEsol": 0.0, "RPBE": 0.02}, "at a vacancy of Au, near Au on the Al site 2e (number 1)": {"r²SCAN": 0.1, "PBEsol": 0.22, "RPBE": 0.05}, "beside a vacancy on the Al site 2e (number 2)": {"r²SCAN": 0.98, "PBEsol": 0.96, "RPBE": 0.76}, "bound to a vacancy on the Au site 2e (number 1)": {"r²SCAN": 0.0, "PBEsol": 0.1, "RPBE": 0.0}, "near the Au site 2e (number 2), with its atom gone and one or more others displaced": {"r²SCAN": 0.08, "PBEsol": 0.3, "RPBE": 0.03}}, "at the bound that is rich in Al": {"between the sites": {"r²SCAN": 1.06, "PBEsol": 0.86, "RPBE": 0.88}, "at a vacancy of Au, near Au on the Al site 2e (number 1)": {"r²SCAN": 2.03, "PBEsol": 2.03, "RPBE": 1.77}, "beside a vacancy on the Al site 2e (number 2)": {"r²SCAN": 2.91, "PBEsol": 2.77, "RPBE": 2.49}, "bound to a vacancy on the Au site 2e (number 1)": {"r²SCAN": 0.0, "PBEsol": 0.0, "RPBE": 0.0}, "near the Au site 2e (number 2), with its atom gone and one or more others displaced": {"r²SCAN": 0.08, "PBEsol": 0.2, "RPBE": 0.03}}, "halfway between those": {"between the sites": {"r²SCAN": 0.57, "PBEsol": 0.38, "RPBE": 0.45}, "at a vacancy of Au, near Au on the Al site 2e (number 1)": {"r²SCAN": 1.07, "PBEsol": 1.08, "RPBE": 0.91}, "beside a vacancy on the Al site 2e (number 2)": {"r²SCAN": 1.94, "PBEsol": 1.82, "RPBE": 1.63}, "bound to a vacancy on the Au site 2e (number 1)": {"r²SCAN": 0.0, "PBEsol": 0.0, "RPBE": 0.0}, "near the Au site 2e (number 2), with its atom gone and one or more others displaced": {"r²SCAN": 0.08, "PBEsol": 0.2, "RPBE": 0.03}}}, "series": ["The resistivity of C between the sites in conductors for wiring", "The resistivity of foreign atoms between the sites of AuAl", "The resistivity of C paired with a vacancy or a displaced atom in conductors for wiring", "The resistivity of C in place of an atom in conductors for wiring", "The resistivity of foreign atoms on the Al site 2e (number 2) of AuAl", "The resistivity of foreign atoms on the Au site 2e (number 1) of AuAl", "The resistivity of foreign atoms on the Au site 2e (number 2) of AuAl"], "structures, in r²SCAN": {"crystal": {"primitive vectors, Å": [[0.0, -3.4282, 0.0], [-6.3267, 0.0, -0.0084], [0.2386, 0.0, -6.3361]], "atoms, Å": ["Al -0.4521 -0.857 -1.137", "Al -5.6361 -2.5711 -5.2074", "Al -2.6559 -0.857 -4.2984", "Al -3.4323 -2.5711 -2.046", "Au -4.3635 -0.857 -0.1241", "Au -1.7247 -2.5711 -6.2203", "Au -5.0217 -0.857 -3.1554", "Au -1.0665 -2.5711 -3.189"], "supercell, in primitive vectors": [[-3, 1, 2], [-3, -1, -2], [-3, -2, 1]]}, "C between the sites": {"place in the crystal, Å": [-4.651, -0.857, -4.85], "nearest atoms, from there": ["C 0 0 0", "Al 1.928 0 0.37", "Al -0.95 1.7 -0.253", "Al -0.95 -1.7 -0.253", "Au 0.626 0 -2.121", "Au -0.456 0 2.175", "Al -1.914 0 -2.81", "Al 1.24 1.747 2.909", "Al 1.24 -1.747 2.909", "Au -2.777 1.75 1.752", "Au -2.777 -1.75 1.752", "Au 2.968 1.762 -1.445", "Au 2.968 -1.762 -1.445", "Au 0.536 -3.404 -1.639", "Au 0.536 3.404 -1.639", "Au -0.387 -3.406 1.743", "Au -0.387 3.406 1.743", "Al 1.942 -3.369 0.553", "Au -3.322 1.629 -1.32", "Au -3.322 -1.629 -1.32", "Al 1.942 3.369 0.553", "Au 3.505 1.627 1.616", "Au 3.505 -1.627 1.616", "Al 1.516 1.799 -3.651", "Al 1.516 -1.799 -3.651", "Al -4.321 0 0.635", "Al -2.264 0 3.882"]}, "C at a vacancy of Au, near Au on the Al site 2e (number 1)": {"place of the site that lost its atom, Å": [-0.452, -0.857, -1.137], "nearest atoms, from there": ["Au 0.013 0 -0.023", "Au -1.555 -1.783 1.399", "Au -1.555 1.783 1.399", "Au 1.868 0 -2.102", "Au -0.593 1.809 -2.139", "Au -0.593 -1.809 -2.139", "Al 0.955 1.604 2.187", "Al 0.955 -1.604 2.187", "C 1.965 0 2.533", "Al 0.033 -3.292 -0.014", "Al 0.033 3.292 -0.014", "Al -2.877 1.684 -0.877", "Al -2.877 -1.684 -0.877", "Al -2.118 0 -3.159", "Al 3.308 -1.682 -0.881", "Al 3.308 1.682 -0.881", "Al -2.421 0 3.22", "Au -3.898 0 1.034", "Au 2.42 -3.399 0.999", "Au 2.42 3.399 0.999", "Au 1.787 -3.454 -2.054", "Au 1.787 3.454 -2.054", "Al 1.144 -1.749 -4.103", "Al 1.144 1.749 -4.103", "Al 3.876 0 2.638", "Au -0.855 -1.754 4.304", "Au -0.855 1.754 4.304", "Au 1.458 0 4.67"]}, "C beside a vacancy on the Al site 2e (number 2)": {"place in the crystal, Å": [-2.656, -0.857, -4.298], "nearest atoms, from there": ["C 0.906 0 1.862", "Au -1.385 0 -2.125", "Au 1.772 1.737 0.882", "Au 1.772 -1.737 0.882", "Al -0.525 1.391 2.214", "Al -0.525 -1.391 2.214", "Au -2.507 0 1.196", "Au 0.992 1.725 -2.02", "Au 0.992 -1.725 -2.02", "Al 0.037 -3.324 -0.052", "Al 0.037 3.324 -0.052", "Al -2.928 1.634 -0.888", "Al -2.928 -1.634 -0.888", "Al 3.435 -1.733 -1.028", "Al 3.435 1.733 -1.028", "Al 2.07 0 3.435", "Al 2.483 0 -3.197", "Au -2.232 -3.158 1.209", "Au -2.232 3.158 1.209", "Au 4.068 0 1.058", "Au -1.446 -3.384 -2.175", "Au -1.446 3.384 -2.175", "Al -0.548 1.67 -4.097", "Al -0.548 -1.67 -4.097", "Au -1.731 0 4.249", "Au 0.667 -1.861 4.563", "Au 0.667 1.861 4.563"]}, "C bound to a vacancy on the Au site 2e (number 1)": {"place in the crystal, Å": [-4.363, -0.857, -0.124], "nearest atoms, from there": ["C -0.677 0 1.091", "Al 1.269 0 1.309", "Al -1.923 0 -0.588", "Al -1.445 -1.819 1.367", "Al -1.445 1.819 1.367", "Al 0.888 1.746 -1.863", "Al 0.888 -1.746 -1.863", "Au -0.662 0 -2.821", "Au 2.461 -1.935 0.139", "Au 2.461 1.935 0.139", "Au 0.009 -3.492 0.003", "Au 0.009 3.492 0.003", "Au -1.001 0 3.456", "Al 3.817 0 -0.952", "Au -3.826 1.646 0.205", "Au -3.826 -1.646 0.205", "Al -2.379 -3.423 -0.989", "Al -2.379 3.423 -0.989", "Al 1.481 -3.411 2.186", "Al 1.481 3.411 2.186", "Al 1.679 0 -4.078", "Au 2.948 -1.521 3.1", "Au 2.948 1.521 3.1", "Au -2.993 1.731 -2.997", "Au -2.993 -1.731 -2.997", "Au -0.646 -3.474 -3.046", "Au -0.646 3.474 -3.046"]}, "C near the Au site 2e (number 2), with its atom gone and one or more others displaced": {"place of the site that lost its atom, Å": [-5.022, -0.857, -3.155], "nearest atoms, from there": ["Al -0.862 0 0.287", "C 0.992 0 0.674", "Al 2.249 0 -0.902", "Al 1.645 1.79 1.137", "Al 1.645 -1.79 1.137", "Al -0.662 1.835 -2.086", "Al -0.662 -1.835 -2.086", "Au -2.388 1.929 -0.122", "Au -2.388 -1.929 -0.122", "Au 0.764 0 3.088", "Au 0.818 0 -3.086", "Au 0.031 -3.492 0.011", "Au 0.031 3.492 0.011", "Al -3.82 0 -1.11", "Al -1.773 -3.337 2.032", "Al -1.773 3.337 2.032", "Al 2.364 -3.439 -1.137", "Al 2.364 3.439 -1.137", "Au 3.998 1.762 -0.026", "Au 3.998 -1.762 -0.026", "Al -1.552 0 -4.266", "Al -0.878 -1.594 4.196", "Al -0.878 1.594 4.196", "Au 0.654 -3.402 3.039", "Au 0.654 3.402 3.039", "Au -3.076 1.75 -3.094", "Au -3.076 -1.75 -3.094"]}, "C at a vacancy of Au, near Au on the Al site 2e (number 2)": {"place of the site that lost its atom, Å": [-2.656, -0.857, -4.298], "nearest atoms, from there": ["Au 0.047 0 -0.035", "Al -0.709 1.59 2.086", "Al -0.709 -1.59 2.086", "Au -2.524 0 1.161", "Au 1.772 1.825 1.25", "Au 1.772 -1.825 1.25", "Au 0.924 1.782 -2.11", "Au 0.924 -1.782 -2.11", "Al 0.113 -3.305 -0.058", "Al 0.113 3.305 -0.058", "C -2.464 0 -2.335", "Al -2.972 1.474 -1.054", "Al -2.972 -1.474 -1.054", "Al 3.279 -1.726 -0.908", "Al 3.279 1.726 -0.908", "Al -1.283 1.314 -3.365", "Al -1.283 -1.314 -3.365", "Al 2.302 0 3.155", "Al 2.375 0 -3.208", "Au 4.017 0 1.13", "Au -2.31 -3.339 1.026", "Au -2.31 3.339 1.026", "Au -1.528 -3.494 -2.043", "Au -1.528 3.494 -2.043", "Au -1.69 0 4.081", "Au 0.735 -1.718 4.308", "Au 0.735 1.718 4.308", "Al -4.18 0 -3.315", "Au -2.091 0 -5.475"]}}, "run_times": ["r²SCAN relaxation of the perfect crystal in our DFT code (8 atoms): 69 s on 8 vCPUs (AMD EPYC).", "r²SCAN relaxations from several starts, without symmetry, in our DFT code, 10 runs (64 to 65 atoms): 328 to 5,830 s each on 16 vCPUs (AMD EPYC, AMD EPYC 9755, Intel Xeon, Intel Xeon 6975P-C).", "r²SCAN search for lower electronic states in our DFT code, 6 runs (64 to 65 atoms): 235 to 558 s each on 16 vCPUs (AMD EPYC, Intel Xeon, Intel Xeon 6975P-C).", "PBEsol stresses of the perfect crystal, for its volume, in our DFT code (8 atoms): 136 s on 8 vCPUs (AMD EPYC).", "PBEsol search for lower electronic states in our DFT code, 6 runs (64 to 65 atoms): 170 to 555 s each on 16 vCPUs (AMD EPYC, Intel Xeon, Intel Xeon 6975P-C).", "RPBE stresses of the perfect crystal, for its volume, in our DFT code (8 atoms): 139 s on 8 vCPUs (AMD EPYC).", "RPBE search for lower electronic states in our DFT code, 6 runs (64 to 65 atoms): 174 to 485 s each on 16 vCPUs (AMD EPYC, Intel Xeon, Intel Xeon 6975P-C).", "r²SCAN relaxation in our DFT code, in which at least one calculation stopped for want of memory, 14 runs: 121 to 2,251 s each on 16 vCPUs (AMD EPYC, AMD EPYC 9755, Intel Xeon, Intel Xeon 6975P-C).", "r²SCAN relaxation in our DFT code, 14 runs (240 to 241 atoms): 32 to 54 s each on one H100.", "r²SCAN residual resistivity in our DFT code, in which at least one calculation stopped for want of memory, 6 runs: 515 to 1,319 s each on 16 vCPUs (AMD EPYC, Intel Xeon, Intel Xeon 6975P-C, Intel Xeon Platinum 8488C).", "r²SCAN residual resistivity in our DFT code, 6 runs (240 to 241 atoms): 37 to 50 s each on one H100.", "PBEsol residual resistivity in our DFT code, in which at least one calculation stopped for want of memory, 6 runs: 321 to 1,071 s each on 16 vCPUs (AMD EPYC, AMD EPYC 9755, Intel Xeon, Intel Xeon 6975P-C).", "PBEsol residual resistivity in our DFT code, 6 runs (240 to 241 atoms): 34 to 49 s each on one H100.", "RPBE residual resistivity in our DFT code, in which at least one calculation stopped for want of memory, 6 runs: 289 to 698 s each on 16 vCPUs (AMD EPYC, Intel Xeon, Intel Xeon 6975P-C).", "RPBE residual resistivity in our DFT code, 6 runs (240 to 241 atoms): 31 to 42 s each on one H100.", "LAK stresses of the perfect crystal, for its volume, in our DFT code (8 atoms): 95 s on 8 vCPUs (Intel Xeon).", "LAK residual resistivity in our DFT code, in which at least one calculation stopped for want of memory, 6 runs: 138 to 362 s each on 16 vCPUs (AMD EPYC, Intel Xeon, Intel Xeon 6975P-C).", "LAK residual resistivity in our DFT code, 6 runs (240 to 241 atoms): 38 to 59 s each on one H100.", "r²SCAN residual resistivity in our DFT code, 8 runs (64 to 65 atoms): 137 to 664 s each on 16 vCPUs (AMD EPYC, Intel Xeon, Intel Xeon Platinum 8259CL).", "r²SCAN+SOC residual resistivity in our DFT code, 6 runs (64 to 65 atoms): 544 to 1,435 s each on 16 vCPUs (AMD EPYC, Intel Xeon, Intel Xeon 6975P-C).", "r²SCAN single point on the perfect supercell in our DFT code, 2 runs (64 to 240 atoms): 57 to 103 s each on 16 vCPUs (AMD EPYC).", "PBEsol single point on the perfect supercell in our DFT code (240 atoms): 123 s on 16 vCPUs (AMD EPYC).", "RPBE single point on the perfect supercell in our DFT code (240 atoms): 84 s on 16 vCPUs (AMD EPYC).", "r²SCAN stresses of the perfect crystal, for its volume, in our DFT code (8 atoms): 94 s on 8 vCPUs (Intel Xeon)."]}